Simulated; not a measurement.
{"formula": "Mg3Rh2IrIn3", "space_group": "P-62m", "property": "optical response and colour of a metal", "method": {"name": "r²SCAN", "program": "dft", "known_error": "In our tests on 21 metals, its reflectance near 633 nm missed the measured one by 4 percentage points in the median, but by 19 to 28 in copper, TiN and AuAl₂, and in an earlier test by 38 in VN."}, "notes": ["The spectrum is that of independent particles, without local fields or spin–orbit coupling. The free electrons' damping isn't calculated, but taken as 0.1 eV. The transitions between bands are smeared by 0.1 eV, and their lifetimes, which would smooth peaks and dips, are left out.", "A reflectance is a flat surface's at normal incidence, and the colour is that of its mirror reflection in daylight. They and ε are means over polarisations. The film is free-standing and has that mean ε, and the sunlight is AM1.5G. The sphere is far smaller than the wavelength, and a value for a range is a mean over photon energy.", "The lowest plasmon is taken as the first energy at which ε₁ rises through zero with an ε₂ under 2, or under 5 if that zero is sharp. The strongest peak of energy loss can lie far higher. Over 8 eV ε₁ often grazes zero, so the plasmon can be many eV wide, and another zero could have counted. Its energy hasn't been tested against measurement."], "structure": {"cell": {"a": 7.589, "c": 3.15}, "sites": [["Mg", "3f", 0.279, 0, 0], ["Rh", "2c", "1/3", "2/3", 0], ["Ir", "1b", 0, 0, 0.5], ["In", "3g", 0.62, 0, 0.5]], "relaxed_in": "r²SCAN", "starting_structure": "a calculated one from the Alexandria database"}, "values": {"unscreened_plasma_energy_of_free_electrons_eV": 4.91, "least_unscreened_plasma_energy_over_polarisations_eV": 3.83, "polarisation_of_plasmon_and_onset": "across c", "lowest_plasmon_eV": 14.19, "interband_onset_eV": null, "reflectance_percent": {"450 nm": 42, "550 nm": 51, "633 nm": 48, "650 nm": 48}, "permittivity_at_633_nm": {"ε1": 1.7, "ε2": 13}, "interband_ε2": {"0.5 eV": 65, "0.75 eV": 30, "1 eV": 28, "1.25 eV": 21, "1.5 eV": 13, "2 eV": 13, "3 eV": 12, "5 eV": 8.3}, "colour_CIELAB": {"L*": 76, "a*": -4, "b*": 7, "C*": 8}, "sunlight_absorbed_by_an_opaque_piece_percent": 41, "daylight_through_a_10_nm_film_percent": 31, "width_of_hyperbolic_range_eV": 0.0, "absorption_of_a_small_sphere_in_water_um2_per_um3": {"400 to 700 nm": 19, "700 to 1350 nm": 6.1}, "mean_interband_ε2_from_800_to_2500_nm": 28}, "ground_state": {"method": "r²SCAN", "program": "dft", "energy_above_hull_meV_per_atom": 75, "magnetic_order": "none"}, "notes_on_the_results": {"notes": ["The free electrons' plasma energy is 4.91 eV (5.4 across c and 3.8 along c). The plasmon is given for light polarised across c, where the crystal conducts best. That polarisation's ε₁ first rises through zero at 2.75 eV, but with an ε₂ of 11 that is too damped to count as a plasmon. The lowest zero that is sharp, or has little loss, is the plasmon at 14.19 eV.", "Up to 8 eV, the mean ε₂ of the transitions between bands has a local peak of 15 at 2.2 eV. For light polarised across c, the ε₂ of the transitions between bands is already over 1 at 0.3 eV, the lowest energy that is looked at, so no onset is given. A clear window, in which it stays under 1 just above the plasmon, is looked for only where the plasmon lies under 5 eV.", "At 633 nm, by axis, ε is −2.8 + 12i across c and 11 + 14i along c. Depending on the polarisation, it reflects 51% across c and 43% along c, a contrast of 8 points.", "The absorption of a small sphere of it in water has no strong, clear peak between 0.5 and 5 eV, but rises to 63 μm² per μm³ by 5 eV. The sphere's plasmon needs ε₁ near −3.5 and a small ε₂.", "From 1.06 eV to 2.74 eV, ε₁ is negative for one polarisation and positive for another, and that is the widest of several such stretches. But to count as hyperbolic it has to be larger in size than ε₂ in both, and no such range is 0.05 eV wide. Within that stretch it comes nearest at 1.76 eV, where ε is −6.8 + 9.7i across c and 7.8 + 12i along c."]}, "run_times": {"this_property": ["r²SCAN single point with independent-particle optics (9 atoms, 504 k-points, 125 bands, k·p interpolation between the k-points): 96 s on 4 vCPUs (AMD EPYC)."]}}